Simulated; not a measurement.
{"formula": "V4O5F7", "space_group": "P1", "property": "spontaneous polarisation and its reversal", "method": {"name": "r²SCAN+U (U = 1 eV on V), with a search for a non-polar structure from which the Berry phase could be followed, at 0 K", "program": "The DFT code, with our own scripts for that search", "known_error": "The search can miss a real ferroelectric, as in our tests it did NaNO₂, which reverses by turning its groups."}, "notes": ["The remaining notes are on the crystal's structure and ground state.", "In our tests on five chlorides and bromides, the gap in r²SCAN with a U was up to 1.5 eV too narrow. We have tested no fluoride, whose gap may be several eV too narrow.", "r²SCAN+U can choose the wrong magnetic order, or give one to a crystal that really has none.", "A U can give moments to a compound with one d electron that really has none, as it does the metal SrVO₃, and VO₂, whose ions really pair."], "values": {"spontaneous_polarisation_μC_per_cm2": null, "switching_barrier_upper_bound_meV_per_atom": null, "polar_well_depth_upper_bound_meV_per_atom": null, "ideal_switching_field_upper_bound_MV_per_cm": null}, "structure": {"cell": {"a": 5.267, "b": 5.145, "c": 8.827, "alpha": 90.4, "beta": 106.15, "gamma": 118.83}, "sites": [["V", "1a", 0, 0, 0], ["V", "1a", -0.0049, 0.5227, 0.4942], ["V", "1a", 0.4493, 0.2273, 0.7436], ["V", "1a", 0.5204, 0.7647, 0.253], ["O", "1a", 0.2218, 0.9328, 0.6012], ["O", "1a", 0.2103, 0.5543, 0.3889], ["O", "1a", 0.2318, 0.0634, 0.8962], ["O", "1a", 0.7074, 0.9488, 0.1346], ["O", "1a", 0.7146, 0.6032, 0.3435], ["F", "1a", 0.2035, 0.4269, 0.0981], ["F", "1a", 0.2235, 0.9232, 0.1876], ["F", "1a", 0.2217, 0.4343, 0.684], ["F", "1a", 0.7257, 0.4729, 0.6373], ["F", "1a", 0.7094, 0.0847, 0.4292], ["F", "1a", 0.724, 0.0825, 0.84], ["F", "1a", 0.727, 0.5807, 0.9286]], "relaxed_in": "r²SCAN+U (U = 1 eV on V)", "starting_structure": "a calculated one from the Alexandria database"}, "ground_state": {"method": "r²SCAN+U", "program": "dft", "energy_above_hull_meV_per_atom": 0, "magnetic_order": "antiferromagnetic"}, "notes_on_the_results": {"notes": ["No polarisation is given. It would be the change from a non-polar structure that lies halfway between the crystal and a copy with its whole polarisation reversed. No such structure was found in the crystal's own cell that the atoms could reach by moving directly, without colliding, by up to 1.2 Å each and 0.56 Å as a root mean square. A non-polar structure that leads to no such copy may still lie within those distances. Routes that move the atoms far, as a large turn of a group does, or that shear the cell much, as sliding layers do, aren't tried. Nor are those in which spins turn over, or electrons hop between atoms."]}}